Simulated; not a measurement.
{"formula": "NbVRhPt", "space_group": "Pmmm", "property": "plasma frequency and Fermi velocity", "method": {"name": "r²SCAN", "program": "The DFT code and BoltzTraP2 26.3.1", "known_error": "In our tests on 28 metals, its plasma frequencies missed the measured ones by 13% in the median and were mostly too high, most of all in the magnets Fe and FeSn, at 1.7 and 2.6 times the measured."}, "notes": ["BoltzTraP2 interpolated the bands from 2663 irreducible k-points. The sums over the Fermi surface are at 300 K, without spin–orbit coupling. The plasma frequency is Drude's, unscreened. All electrons are taken to have one mean free path λ, which isn't calculated. Correlations that make electrons heavier are left out.", "These are the figures of the magnetic order that is given, and can change much with that order.", "The remaining notes are on the crystal's structure and ground state.", "r²SCAN can give a metal moments that are too large, or that the real one lacks, and can choose the wrong order."], "structure": {"cell": {"a": 3.875, "b": 3.893, "c": 3.962}, "sites": [["Nb", "1a", 0, 0, 0], ["V", "1d", 0.5, 0, 0.5], ["Rh", "1f", 0.5, 0.5, 0], ["Pt", "1g", 0, 0.5, 0.5]], "relaxed_in": "r²SCAN", "starting_structure": "a calculated one from the Alexandria database"}, "values": {"plasma_frequency_eV": 4.36, "rms_fermi_velocity_1e5_m_per_s": 4.14, "resistivity_times_mean_free_path_1e-16_ohm_m2": 11.6, "lowest_plasma_frequency_eV": 4.13, "highest_plasma_frequency_eV": 4.65, "resistivity_times_mean_free_path_along_best_axis_1e-16_ohm_m2": 9.6, "resistivity_times_mean_free_path_along_worst_axis_1e-16_ohm_m2": 13.2}, "ground_state": {"method": "r²SCAN", "program": "dft", "energy_above_hull_meV_per_atom": 21, "magnetic_order": "antiferromagnetic"}, "notes_on_the_results": {"notes": ["The plasma frequency is 4.65 eV along a, 4.30 along b and 4.13 along c, with a root mean square of 4.36. On their own k-mesh, these sums have 0.63 states per eV and atom at the Fermi level.", "The resistivity times λ is 9.60 × 10⁻¹⁶ Ω m² along a, 12.7 along b and 13.2 along c, with a harmonic mean of 11.6."]}, "run_times": {"this_property": ["r²SCAN single point with band energies, 17 runs (16 atoms, 864 k-points, spin-polarised): from 61 s (bands at 63 k-points) to 2.4 min (bands at 320 k-points) on 16 vCPUs (AMD EPYC), summing to 31 min.", "BoltzTraP2, band interpolation and Boltzmann transport, 5 runs (16 atoms, 28 bands): from 4 s (63 irreducible k-points) to 53 s (2,663 irreducible k-points) on 4 vCPUs (AMD EPYC), summing to 88 s.", "Together these used 8.4 vCPU-hours."]}}